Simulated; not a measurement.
{"formula": "KLiWBr6", "space_group": "P-31c", "property": "band gap", "method": {"name": "HSE06, without phonons or spin–orbit coupling", "program": "dft", "known_error": "In our one test on a magnet of a 4d or 5d metal HSE06's gap was about 2 eV wider than the measured one, and in 44 magnetic insulators of 3d metals it missed by 0.7 eV on average."}, "notes": ["The least direct gap is taken within one spin.", "Spin–orbit coupling, which is left out, may change this gap.", "An atomic sphere holds only a third to three quarters of a 4d or 5d ion's spin.", "The remaining notes are on the crystal's structure and ground state.", "The magnetic orders were compared without spin–orbit coupling, which is strong on W, and can change which is lowest.", "r²SCAN+U+rVV10 can choose the wrong magnetic order, or give one to a crystal that really has none."], "caution": "The crystal's structure or ground state is in some doubt; see the notes after the results.", "values": {"band_gap_eV": 1.05, "gap_type": "indirect", "valence_top_at": "M", "conduction_bottom_at": "Γ", "least_direct_gap_eV": 1.25, "least_direct_gap_at": "Γ", "band_gap_with_spin_orbit_eV": null, "sizes_of_the_largest_moments_within_atomic_spheres_μB": {"W": 1.35}}, "structure": {"cell": {"a": 6.822, "c": 13.981}, "sites": [["K", "2b", 0, 0, 0], ["Li", "2c", "1/3", "2/3", 0.25], ["W", "2d", "2/3", "1/3", 0.25], ["Br", "12i", 0.0173, 0.3714, 0.6445]], "relaxed_in": "r²SCAN+U+rVV10 (U = 3 eV on W)", "starting_structure": "a calculated one from the Alexandria database"}, "ground_state": {"method": "r²SCAN+U+rVV10", "program": "dft", "energy_above_hull_meV_per_atom": 39, "band_gap_eV": 1.24, "band_gap_with_spin_orbit_eV": 1.22, "magnetic_order": "ferromagnetic", "kind_of_order_is_decided_in_this_method": false}, "notes_on_the_results": {"notes": ["Both edges belong to the majority spin.", "HSE06 with spin–orbit coupling isn't set up here for magnets. The change that the coupling makes in r²SCAN+U+rVV10 would leave a gap of 1.03 eV, but what it does to this partly filled shell there needn't hold in HSE06.", "The remaining notes are on the crystal's structure and ground state.", "The magnetic order is undecided, since the lowest states are too close to rank with confidence.", "The gap depends on the order: in r²SCAN+U+rVV10 and on the same k-points, another state, with opposed spins and no net moment, has a gap that is 0.26 eV wider.", "The gap in r²SCAN+U+rVV10 may be too narrow, but a U on Mo or W can also open a gap in a crystal that is really a metal."]}, "run_times": {"this_property": ["HSE06 single point with band energies (18 atoms, 18 k-points, bands at 2 k-points, spin-polarised): 1.9 min on 16 vCPUs (Intel Xeon).", "HSE06 single point with band energies (18 atoms, 18 k-points, bands at 2 k-points, spin-polarised): 76 s on 32 vCPUs (AMD EPYC).", "PBEsol+U single point, 2 runs (18 atoms, 12 k-points, spin-polarised): 15 to 16 s each on 4 vCPUs (Intel Xeon).", "PBEsol+U search for the lowest filling of the orbitals (18 atoms, 12 k-points, spin-polarised, light settings): 74 s on 4 vCPUs (Intel Xeon).", "Together these used 78 vCPU-minutes."]}}